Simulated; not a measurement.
{"formula": "Ca2Pt2Sn", "space_group": "C2/c", "property": "Mössbauer parameters", "of": {"nucleus": "119Sn"}, "method": {"name": "r²SCAN", "program": "dft", "known_error": "In our tests its isomer shifts missed 27 measured ones by 0.12 mm/s on average, and its splittings were typically a quarter off, and too large for tin(II)."}, "notes": ["The parameters are for atoms at rest. Velocities are for the γ ray of 23.87 keV. The splitting has the sign of eQVzz, for the excited level's tabulated quadrupole moment Q of −132 mb (Stone, IAEA, INDC(NDS)-0833, 2021).", "The isomer shift is against CaSnO₃ or SnO₂, from the density at the nucleus by a straight line that is fitted to the measured shifts of 27 sites. How well it ranks similar crystals hasn't been tested.", "Spin–orbit coupling is left out, which can move the gradients at and beside Pt and Sn. In our tests it moved some heavy elements' by next to nothing, and Bi's in Bi₂Se₃ by over half."], "values": {"sites": {"Sn": {"isomer_shift_mm_per_s": 1.7, "quadrupole_splitting_mm_per_s": 0.41, "Vzz_1e21_V_per_m2": -4.84, "asymmetry": 0.31, "Vzz_axis": "at 57° to its shortest bond (to Pt)"}}}, "structure": {"cell": {"a": 9.958, "b": 5.662, "c": 8.233, "beta": 103.23}, "sites": [["Ca", "8f", 0.1505, 0.1445, 0.1501], ["Pt", "8f", 0.1337, 0.3645, 0.4986], ["Sn", "4e", 0, 0.6466, 0.25]], "relaxed_in": "r²SCAN", "starting_structure": "a calculated one, made by putting other elements into a structure from the Materials Project or the Crystallography Open Database and relaxing it with the learned potential PET-OMat"}, "ground_state": {"method": "r²SCAN", "program": "dft", "energy_above_hull_meV_per_atom": 0, "magnetic_order": "none"}, "notes_on_the_results": {"notes": ["By Löwdin's projections, Sn's valence shell holds 1.43 s and 3.11 p electrons, of which the p orbital along the axis of Vzz holds 1.03 electrons, and the two across it 1.04 each on average. These counts move charge from anions to cations, so they compare only between sites with like neighbours, and to about 0.03 electron. In our tests an imbalance of under 0.2 electron followed the gradient poorly. In a few test crystals an s electron was worth about +3.6 mm/s of shift, and a p electron −0.4."]}, "run_times": {"this_property": ["r²SCAN single point with electric field gradients, 2 runs (10 atoms): 16 s (847 k-points) and 40 s (1,920 k-points) on 16 vCPUs (AMD EPYC).", "r²SCAN single point (10 atoms, 405 k-points): 16 s on 16 vCPUs (AMD EPYC).", "Together these used 19 vCPU-minutes."]}}